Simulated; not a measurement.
{"guest": "S", "face": "NbSi₂(10-12)", "about": "S in place of Si, from the face inwards. That bears on whether it gathers at the face of a growing film of NbSi2, or is buried in it. The face was cut from the crystal with a = 4.81, c = 6.61 Å, with Si outermost.", "method": "Plane-wave PAW DFT in VASP 6.6.1, with its usual datasets at 450 eV. rev-vdW-DF2 made the structures, from the proposals of the learned potential PET-MAD. RPBE, BEEF-vdW and r²SCAN+rVV10 are single points on those, with all lengths scaled to each one's own lattice. The face is an ideal one, in a small cell with no other defect, and energies are electronic unless they say otherwise. The slab is Nb24Si52, 10.2 Å thick with its lowest 24 atoms held, in a cell of 1.02 nm² by 23.9 Å. Its k-mesh is 2×2 shifted for structures and 4×3 shifted for energies, which are extrapolated from a Gaussian smearing of 0.2 eV, and have a dipole correction. The slab's runs have no spin, and each state was tested for a magnet from one start in rev-vdW-DF2. As the clean slab relaxed, an atom moved by 0.39 Å from the ideal cut. Against rev-vdW-DF2's, lengths are +0.5% in RPBE, +0.0% in BEEF-vdW, -0.4% in r²SCAN+rVV10. The guest is counted from H2S less H2, in the gas, and the atom that it replaces from solid Si, which needn't be in equilibrium with this compound.", "search": "One Si atom was replaced in each of 4 of its planes. At each site, PET-MAD relaxed 32 starts up to 1.5 Å off the site, and DFT the lowest one or two that stayed within 2.4 Å of it and left the other atoms on theirs. Any structure in which whole planes of the film had slid was set aside, even if lower, since these values are for the unfaulted film. The guest may be lower between the atoms, on top of the face, or where a neighbour has filled the site, none of which is sought here, and nor is any barrier.", "known_errors": ["Our check against measurements, mostly quoted ones, had only lone atoms in pure metals, with no halogen and only two on a lattice site. It added the interstitials' zero-point energies. For the deepest H's energy against the enthalpy of solution in the bulk, in 14 cases (H), rev-vdW-DF2 was off by a mean 0.11 eV (24% of their mean size), and by 21% in the changes between them, which met our mark. The first figure is 42% in RPBE, 52% in BEEF-vdW and 23% in r²SCAN+rVV10. For the face's state against the deepest, beside the enthalpy of segregation, in 15 cases (C, S, Si and H), rev-vdW-DF2 was off by a mean 0.29 eV (23% of their mean size), and by 56% in the changes between them, which missed our mark. The first figure is 25% in RPBE, 25% in BEEF-vdW and 30% in r²SCAN+rVV10. Those on a lattice site were off by 0.70 eV (50%) and 0.75 eV (79%), against measurements that we had marked beforehand as weak.", "In random samples, the differences between a case's states and tops moved by a mean 0.01 eV (1% of their mean size) and at most 0.10 eV, in 174 cases, with two more k-points each way in rev-vdW-DF2. Lone atoms' formation energies then moved by a mean 0.01 eV (1% of their mean size) and at most 0.14 eV, in 171 cases. The Bader charges' grid wasn't tested.", "Our DFT code, a second code with its own datasets, differed on the energies between states and tops by a mean 0.02 eV (1% of their mean size) and at most 0.14 eV, in 122 cases, and in r²SCAN+rVV10 by a mean 0.02 eV (1% of their mean size) and at most 0.15 eV, in 122 cases. It didn't repeat the formation energies.", "On lattice sites, a larger slab moved those differences in rev-vdW-DF2 by a mean 0.11 eV (13% of their mean size) and at most 0.53 eV, in 18 cases, and the formation energies by a mean 0.09 eV (5% of their mean size) and at most 0.59 eV, in 20 cases.", "Between the atoms, a larger slab moved those differences in rev-vdW-DF2 by a mean 0.08 eV (4% of their mean size) and at most 0.37 eV, in 9 cases, and the formation energies by a mean 0.05 eV (4% of their mean size) and at most 0.20 eV, in 9 cases.", "With three times the starts, on the same potential, 1 of 119 states and 1 of 15 tops were new or over 0.05 eV lower."], "sites": [{"site_under_the_outermost_atoms_Å": 0.0, "the_guest_lies": "in the site", "formation_energy_eV": {"rev-vdW-DF2": -1.4, "RPBE": -0.84, "BEEF-vdW": -1.21, "r²SCAN+rVV10": -1.35, "range": "0.56 eV, 47% of their mean size", "signs": "agree"}, "energy_over_that_at_4.1_Å_eV": {"rev-vdW-DF2": -1.59, "RPBE": -1.77, "BEEF-vdW": -1.79, "r²SCAN+rVV10": -1.76, "range": "0.20 eV, 12% of their mean size", "signs": "agree"}, "in_rev-vdW-DF2": {"move_off_the_site_Å": 0.16, "height_over_the_clean_face's_outermost_atoms_Å": 0.06, "nearest_neighbours_Å": {"Nb": [2.54, 2.54, 2.75], "Si": [2.64, 2.68]}, "bader_charge_e": -0.91, "largest_move_of_a_film_atom_Å": 0.12, "it_and_its_neighbours_Å": "S 0.00 0.00 0.06; Nb 2.23 0.90 -0.75; Nb 1.04 -1.97 -1.16; Si -0.13 2.13 -1.49; Si -1.39 -1.07 -1.97; Nb -2.47 0.91 -0.76"}}, {"site_under_the_outermost_atoms_Å": 0.4, "the_guest_lies": "in the site", "formation_energy_eV": {"rev-vdW-DF2": -1.44, "RPBE": -0.88, "BEEF-vdW": -1.25, "r²SCAN+rVV10": -1.39, "range": "0.56 eV, 45% of their mean size", "signs": "agree"}, "energy_over_that_at_4.1_Å_eV": {"rev-vdW-DF2": -1.63, "RPBE": -1.81, "BEEF-vdW": -1.83, "r²SCAN+rVV10": -1.79, "range": "0.20 eV, 11% of their mean size", "signs": "agree"}, "in_rev-vdW-DF2": {"move_off_the_site_Å": 0.24, "height_over_the_clean_face's_outermost_atoms_Å": -0.29, "nearest_neighbours_Å": {"Nb": [2.57, 2.58, 2.86], "Si": [2.62, 2.67]}, "bader_charge_e": -0.91, "largest_move_of_a_film_atom_Å": 0.08, "it_and_its_neighbours_Å": "S 0.00 0.00 -0.29; Nb -1.01 -2.00 -1.54; Nb -2.21 1.00 -1.18; Si 0.17 2.03 -1.93; Si 1.35 -0.96 -2.39; Nb 2.54 0.98 -1.17"}}, {"site_under_the_outermost_atoms_Å": 1.9, "the_guest_lies": "in the site", "formation_energy_eV": {"rev-vdW-DF2": -0.14, "RPBE": 0.61, "BEEF-vdW": 0.24, "r²SCAN+rVV10": 0.08, "range": "0.75 eV, 280% of their mean size", "signs": "differ"}, "energy_over_that_at_4.1_Å_eV": {"rev-vdW-DF2": -0.33, "RPBE": -0.32, "BEEF-vdW": -0.33, "r²SCAN+rVV10": -0.32, "range": "0.01 eV, 3% of their mean size", "signs": "agree"}, "in_rev-vdW-DF2": {"move_off_the_site_Å": 0.21, "height_over_the_clean_face's_outermost_atoms_Å": -1.71, "nearest_neighbours_Å": {"Nb": [2.48, 2.57, 2.6, 2.69], "Si": [2.51, 2.65, 2.71, 3.02]}, "bader_charge_e": -1.04, "largest_move_of_a_film_atom_Å": 0.37, "it_and_its_neighbours_Å": "S 0.00 0.00 -1.71; Nb -1.18 2.00 -0.83; Si 1.23 1.26 0.08; Nb 2.35 -0.90 -1.20; Nb -2.39 -0.89 -1.21; Si 0.23 -2.20 -0.25; Nb 1.15 -0.63 -4.06; Si -1.21 -1.85 -3.29; Si 2.41 1.36 -2.92"}}, {"site_under_the_outermost_atoms_Å": 4.1, "the_guest_lies": "in the site", "formation_energy_eV": {"rev-vdW-DF2": 0.19, "RPBE": 0.93, "BEEF-vdW": 0.58, "r²SCAN+rVV10": 0.4, "range": "0.74 eV, 141% of their mean size", "signs": "agree"}, "in_rev-vdW-DF2": {"move_off_the_site_Å": 0.05, "height_over_the_clean_face's_outermost_atoms_Å": -4.17, "nearest_neighbours_Å": {"Nb": [2.49, 2.57, 2.65, 2.66, 2.87], "Si": [2.68, 2.7, 2.71, 2.92, 2.93]}, "bader_charge_e": -0.98, "largest_move_of_a_film_atom_Å": 0.14, "it_and_its_neighbours_Å": "S 0.00 0.00 -4.17; Nb -0.10 0.21 -1.69; Nb -1.27 -0.87 -6.22; Nb 2.25 -1.11 -3.31; Nb -0.09 2.08 -5.83; Si 1.17 -1.99 -5.53; Si -0.01 2.53 -3.22; Si 2.35 1.06 -5.00; Nb -2.49 -1.13 -3.30; Si -2.61 1.03 -4.98; Si -0.19 -2.31 -2.38"}}], "run_times": ["rev-vdW-DF2 single points on a crystal at several volumes in VASP, 2 runs (2 to 9 atoms): 395 to 774 s each on 16 vCPUs (AMD EPYC).", "RPBE single points on a crystal at several volumes in VASP, 2 runs (2 to 9 atoms): 23 to 153 s each on 16 vCPUs (AMD EPYC).", "BEEF-vdW single points on a crystal at several volumes in VASP, 2 runs (2 to 9 atoms): 395 to 795 s each on 16 vCPUs (AMD EPYC).", "r²SCAN+rVV10 single points on a crystal at several volumes in VASP, 2 runs (2 to 9 atoms): 367 to 637 s each on 16 vCPUs (AMD EPYC).", "a search with the learned potential PET-MAD, 5 runs (76 atoms): 45 to 61 s each on 16 vCPUs (AMD EPYC, Intel Xeon).", "rev-vdW-DF2 relaxation of a slab in VASP, with the learned potential PET-MAD choosing the steps, 8 runs (76 atoms): 713 to 1,846 s each on 16 vCPUs (AMD EPYC).", "rev-vdW-DF2 single point on a slab in VASP, with Bader's charges by critic2, 5 runs (76 atoms): 550 to 961 s each on 16 vCPUs (AMD EPYC, Intel Xeon).", "RPBE, BEEF-vdW and r²SCAN+rVV10 single points on a slab in VASP, 5 runs (76 atoms): 2,511 to 5,394 s each on 16 vCPUs (AMD EPYC).", "rev-vdW-DF2 test for spin in VASP, 5 runs (76 atoms): 903 to 1,968 s each on 16 vCPUs (AMD EPYC, Intel Xeon).", "rev-vdW-DF2 relaxation of a molecule, and its single points in four functionals, in VASP, 2 runs (2 to 3 atoms): 132 to 206 s each on 16 vCPUs (AMD EPYC)."]}